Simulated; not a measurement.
{"formula": "P2S7", "space_group": "P-1", "property": "orbital make-up of the electronic states", "method": {"name": "r²SCAN+rVV10, with Löwdin's projections of the states", "program": "our DFT code", "known_error": "In our tests on 61 crystals, our DFT code and VASP agreed within 0.05 eV on a centre and 1 point on a share nine times in ten, but another choice of orbitals often changes a share by 10 to 60% of itself, and typically moves a centre by 0.1 eV, or by 0.3 for an early metal's d and 0.7 for a metal's p."}, "notes": ["Our DFT code projects the states on free atoms' orbitals, made orthogonal by Löwdin's method, and our own script averages over energy, so counts and shares are approximate.", "A shell's centre is the mean energy of the middle 80% of its filled states, over all its element's atoms, and its marks are the means around their 10% and 90% points. Its count includes its share of the bonds, so a formally empty shell has one too.", "Energies are from the valence-band top, and states are counted down to −17 eV. A shell may have gaps between its marks, so its centre is a mean and needn't be a level. Weight in a distant band can pull a mark far out, and the centre too.", "The shares of the highest filled and the lowest empty state are means over any states that are degenerate with them. Those within 0.3 eV can differ, since a flatter band nearby can outweigh that state.", "The rest of the states lies in shells that aren't named, such as most elements' outer s, or in no orbital, as between the atoms.", "The remaining notes are on the crystal's structure and ground state.", "The gap in r²SCAN+rVV10 is typically 20 to 30% too narrow, by our tests."], "values": {"filled_shells": {"P 3p": {"electrons_per_atom": 2.8, "centre_eV": null, "lower_mark_eV": null, "upper_mark_eV": -2.8}, "S 3p": {"electrons_per_atom": 4.3, "centre_eV": -2.8, "lower_mark_eV": -7.4, "upper_mark_eV": -0.5}}, "shares_within_0.3_eV_of_the_valence_band_top_percent": {"S 3p": 95, "P 3p": 1, "the rest": 4}, "shares_within_0.3_eV_of_the_conduction_band_bottom_percent": {"S 3p": 57, "P 3p": 16, "the rest": 27}, "shares_of_the_highest_filled_state_percent": {"S 3p": 95, "the rest": 5}, "shares_of_the_lowest_empty_state_percent": {"S 3p": 58, "P 3p": 13, "the rest": 28}}, "structure": {"cell": {"a": 6.018, "b": 6.497, "c": 11.102, "alpha": 82.86, "beta": 89.82, "gamma": 85.2}, "sites": [["P", "2i", 0.0546, 0.1703, 0.0644], ["P", "2i", 0.3698, 0.198, 0.5056], ["S", "2i", 0.1567, 0.8474, 0.087], ["S", "2i", 0.1489, 0.7716, 0.7863], ["S", "2i", 0.2426, 0.2507, 0.6774], ["S", "2i", 0.2836, 0.3618, 0.0487], ["S", "2i", 0.2728, 0.4318, 0.3891], ["S", "2i", 0.2834, 0.9, 0.472], ["S", "2i", 0.3747, 0.9915, 0.7872]], "relaxed_in": "r²SCAN+rVV10", "starting_structure": "a calculated one from the Materials Project"}, "ground_state": {"method": "r²SCAN+rVV10", "program": "our DFT code", "energy_above_hull_meV_per_atom": 0, "magnetic_order": "none"}, "notes_on_the_results": {"notes": ["Part of P 3p lies far down, among the s bands, which pull its lower mark down to −13.7 eV, and can pull its centre too, which comes out at −7.26 eV, so neither is given as a value."]}, "run_times": {"this_property": ["Our DFT code, r²SCAN+rVV10 single point with density of states (18 atoms, 60 k-points, 450-point k-mesh for the density of states): 42 s on 16 vCPUs (AMD EPYC)."]}}